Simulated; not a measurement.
{"formula": "KBa2NpO5", "space_group": "Immm", "property": "relaxed structure and formation energy", "method": {"name": "r²SCAN+U (U = 1 eV on Np)", "program": "dft", "known_error": "On 18 oxides and halides of Np and Pu in our tests, each left out of the fit of its elements' energies, it missed measured formation enthalpies by 0.04 eV per atom on average, but, partly against estimated enthalpies, it put some halides 0.05 to 0.27 too low."}, "notes": ["A learned potential took the relaxation's first steps, and DFT finished it. No distortion of lower symmetry was looked for, except any that an order of spins or orbitals brings, so the crystal may be unstable against one.", "The values with spin–orbit coupling rest on a further run, with no atom moved and the spins started along c. All the others leave it out.", "The hull is built from a list of measured and predicted phases of these elements, in the same method. Most of those were relaxed by a learned potential and then loosely by DFT, which in a few left the potential's cell as it was.", "The energies of the metals with a U, and of O₂, F₂ and Cl₂, each have a shift that is fitted to measured formation enthalpies.", "A label such as O1 counts that element's sites, in the structure's order.", "The formation energy is relative to bcc K, bcc Ba, Np's fitted energy and O₂'s fitted energy.", "Our list of phases has no other structure of this formula, so none was compared.", "The moments on neptunium are the spins alone, without the orbital moment, which opposes the spin and is usually as large or larger. The real moments on neptunium, and their order, may be quite different, or they may vanish.", "Neptunium has no stable isotope, so this crystal is radioactive.", "Its gap is called direct or indirect in the zone of the magnetic cell, which is twice as large as the crystal's primitive cell and folds its bands.", "The formation energy isn't corrected for spin–orbit coupling.", "In our tests on NpO₂ and PuO₂, the gap in r²SCAN+U was 0.9 to 1.4 eV too narrow (against the measured gaps in McCleskey et al., J. Appl. Phys. 113, 013515, 2013).", "With spin–orbit coupling a gap in r²SCAN+U is usually too narrow, so it needn't be nearer the real one than the gap without.", "r²SCAN+U can choose the wrong magnetic order, or give one to a crystal that really has none."], "caution": "Some of these results are doubtful; see the notes after them.", "values": {"formation_energy_eV_per_atom": -2.938, "energy_above_hull_meV_per_atom": 43, "band_gap_eV": 1.91, "gap_is_direct": true, "least_direct_gap_eV": 1.91, "density_g_per_cm3": 5.94, "volume_Å3_per_atom": 19.61, "magnetic_order": "antiferromagnetic", "kind_of_order_is_decided_in_this_method": true, "net_moment_μB_per_formula_unit": 0.0, "band_gap_with_spin_orbit_eV": 1.65, "dimensions_of_bonding": 3, "is_polar": false, "nearest_neighbours_Å": {"Np–O": 2.13, "Ba–O": 2.59, "K–O": 3.24}, "neighbours": {"K": "10 O (2 at 3.24 and 8 at 3.28 Å)", "Ba": "7 O (2 at 2.59, 1 at 2.75 and 4 at 2.86 Å)", "Np": "6 O (4 at 2.13 and 2 at 2.20 Å) [NpO₆ octahedron, angles 83 to 97°]", "O1": "2 Np at 2.20 Å (180° apart), 2 Ba at 2.75 Å and 2 K at 3.24 Å", "O2": "1 Np at 2.13 Å, 3 Ba (1 at 2.59 and 2 at 2.86 Å) and 2 K at 3.28 Å"}, "shortest_distances_of_other_pairs_Å": {"Ba–Np": 3.53, "K–Np": 3.92, "Ba–Ba": 3.98}, "lowest_mixture_of_other_formulas": [{"formula": "K3Ba2NpO6", "space_group": "C2/m", "share_of_atoms": 0.444, "formation_energy_eV_per_atom": -2.613, "structure_is_from": "Alexandria"}, {"formula": "Ba3NpO6", "space_group": "P2_1/c", "share_of_atoms": 0.37, "formation_energy_eV_per_atom": -3.19, "structure_is_from": "our own calculations"}, {"formula": "BaNpO3", "space_group": "Pnma", "share_of_atoms": 0.185, "formation_energy_eV_per_atom": -3.444, "structure_is_by_analogy": true}], "energy_above_that_mixture_meV_per_atom": 43}, "structure": {"cell": {"a": 4.407, "b": 6.486, "c": 12.348}, "sites": [["K", "2a", 0, 0, 0], ["Ba", "4j", 0.5, 0, 0.2771], ["Np", "2c", 0.5, 0.5, 0], ["O", "2d", 0.5, 0, 0.5], ["O", "8l", 0, 0.2177, 0.3709]], "relaxed_in": "r²SCAN+U (U = 1 eV on Np)", "before_relaxation": {"source": "a calculated one from the Alexandria database", "space_group": "Immm", "cell": {"a": 4.378, "b": 6.6, "c": 12.481}, "sites": [["K", "2a", 0, 0, 0], ["Ba", "4j", 0.5, 0, 0.2767], ["Np", "2c", 0.5, 0.5, 0], ["O", "2d", 0.5, 0, 0.5], ["O", "8l", 0, 0.2169, 0.3721]]}}, "notes_on_the_results": {"notes": ["Through its 7 O, Ba shares faces with 2 Np, edges with 6 Ba, and corners with 1 Ba and 2 Np. Through its 6 O, Np shares faces with 4 Ba, and corners with 4 Ba and 2 Np (Np–O–Np 180°). That count leaves out K.", "Occupations of the f shells' natural orbitals, out of 1 for each spin, with U = 1 eV on Np: Np, majority 0.99 × 2, 0.35, 0.28, 0.15, 0.11, 0.09 and minority 0.21, 0.18, 0.15, 0.09, 0.08, 0.06, 0.00. These 5f orbitals are found without spin–orbit coupling, which would mix them, so the real states are combinations of them.", "The electrons with a U may settle in several states, and this is the lowest that a search found in this cell."]}, "run_times": {"relaxation_and_ground_state": ["The learned potential PET-OMat, first guess at the structure, which DFT may not use (9 atoms): 8 s on 4 vCPUs (AMD EPYC).", "r²SCAN+U single point, 14 runs: from 4 s (9 atoms, 48 k-points, light settings) to 52 s (9 atoms, 240 k-points, spin-polarised) on 4 vCPUs, summing to 5.0 min.", "r²SCAN+U single point, 2 runs (spin-polarised): 25 s (9 atoms, 48 k-points) and 28 s (18 atoms, 120 k-points) on 16 vCPUs (Intel Xeon).", "r²SCAN+U search for the lowest filling of the orbitals, 2 runs (spin-polarised, light settings): 19 s (18 atoms, 12 k-points) and 53 s (9 atoms, 16 k-points) on 4 vCPUs (Intel Xeon).", "r²SCAN+U relaxation (9 atoms, 48 k-points, spin-polarised, 8 steps): 1.9 min on 4 vCPUs (Intel Xeon).", "r²SCAN+U single point with band energies, 3 runs (18 atoms, spin-polarised): from 12 s (18 k-points, bands at 11 k-points) to 1.7 min (120 k-points, bands at 38 k-points) on 16 vCPUs (Intel Xeon), summing to 2.8 min.", "r²SCAN+U+SOC single point with band energies, 2 runs (18 atoms, 18 k-points): 81 s (bands at 11 k-points) and 7.5 min (with a search for the band edges over many further k-points) on 16 vCPUs (Intel Xeon).", "Together these used 3.9 vCPU-hours."]}}